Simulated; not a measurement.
{"material": "Sn(100) on Mo₂N(001) (anti-anatase structure)", "family": "metal films on conducting carbides and nitrides", "design": {"metal": "Sn(100)", "substrate": "Mo2N(001)"}, "interface": "Sn(100) on Mo₂N(001) (anti-anatase structure)", "metal_structure": "β-tin", "model": "A clean film on a clean face, at 0 K. It is strained to a common cell with at least six of its atoms to a layer, and never to a smaller one or a multiple of that, even where the two lattices match, so it usually meets the face at many different sites. The work of adhesion is the work to part them, or twice the metal's surface energy if that is less. The contact angle follows from it by the Young–Dupré equation.", "method": "r²SCAN+rVV10 with PAW at 450 eV, in the DFT code. The learned potential PET-MAD searched for the face's reconstruction and the film's placing, and DFT relaxed the lowest that it found, with the ceramic's lower half held and the film's outer layers rigid. There is no dipole correction. Each material's crystal and surface energy, and an insulator's band edges, were calculated once beforehand, and aren't among this design's timed runs.", "check_against_measurements": {"summary": "The work of adhesion was compared with published wetting, mostly read at second hand (Samsonov 1980, Xiao 1996, Nicholas 1998, Frage 2002, and others). Nearly all is of liquid drops, whose works were divided by 0.78, the median ratio of the liquids' measured tensions to the calculated surface energies. Only six pairs on these crystals were scored, too few for a verdict. Changes between Ag, Cu, Co and Ni on TiN were 0.89 J/m² off, against 1.68 for predicting none. The one change of substrate was 2.7 J/m² off, against a single doubtful angle for Co on ZrN, so the least change is supported only for a change of metal. On TiN and TiC, Ag, Cu, Co and Sn came out 0.5 to 1.2 J/m² too high. Pairs that reacted in the laboratory or were disputed were left out, though some are allowed here, such as Co on TiC. The angle was not scored, and the height is unchecked. Those six are all on the rock salt structure. Two that were found later, Cu on Mo₂C and Ag on Ti₂SnC, were missed by 0.1 and 0.2 J/m². The second was calculated to wet fully, so its value is just twice silver's surface energy. The other structures are unchecked, as are films of Sb, Bi and compounds.", "properties": {"work of adhesion": {"bar": "missed, with an error in a change of 1.30 J/m² where at most 0.45 was allowed, on 4 independent changes where 8 were needed", "least_change_taken_as_resolved": "1.5 J/m²"}}}, "caution": "Some of these results are doubtful; see the notes after them.", "work_of_adhesion_J_per_m2": 1.19, "work_to_part_J_per_m2": 2.04, "work_to_part_before_sides_relax_J_per_m2": 2.35, "work_to_part_by_PET_MAD_J_per_m2": 1.58, "given_back_as_sides_relax_J_per_m2": {"film": 0.06, "ceramic": 0.25}, "contact_angle_degrees": 0, "metal_surface_energy_J_per_m2": 0.59, "ceramic_surface_energy_mean_of_both_faces_J_per_m2": 2.3, "first_layer_above_highest_ceramic_atom_angstrom": 2.46, "first_layer_to_nearest_ceramic_atom": {"Sn–Mo": {"least_angstrom": 2.83, "mean_angstrom": 2.91, "film_atoms": 12, "film_atoms_near_the_least": 12, "near_means_within_angstrom": 0.35}, "Sn–N": {"least_angstrom": 2.65, "mean_angstrom": 3.13, "film_atoms": 12, "film_atoms_near_the_least": 5, "near_means_within_angstrom": 0.35}}, "in_the_top_angstrom_of_a_cell_of_the_bare_face": "1 N and 2 Mo", "area_angstrom2": 108.3, "film_principal_strains": [0.0192, -0.0436], "angle_as_laid_between_film_shortest_in_plane_bond_and_face_shortest_repeat_degrees": 14.0, "k_mesh": [3, 2, 1], "crystals": ["Mo₂N is indexed in I41/amd, with a = 4.248 Å, c = 7.903 Å, as DFT relaxed it. It started from the Crystallography Open Database's entry 1541975, which PET-MAD relaxed first."], "structure_relaxed_by_PET_MAD": {"cell_angstrom": [[4.248, 8.495, 0.0], [-8.495, 8.495, 0.0], [0.0, 0.0, 32.706]], "elements": ["Mo", "Mo", "Mo", "Mo", "Mo", "Mo", "N", "N", "N", "N", "N", "N", "Mo", "Mo", "Mo", "Mo", "Mo", "Mo", "Mo", "Mo", "Mo", "Mo", "Mo", "Mo", "N", "N", "N", "N", "N", "N", "Mo", "Mo", "Mo", "Mo", "Mo", "Mo", "Mo", "Mo", "Mo", "Mo", "Mo", "Mo", "N", "N", "N", "N", "N", "N", "Mo", "Mo", "Mo", "Mo", "Mo", "Mo", "Mo", "Mo", "Mo", "Mo", "Mo", "Mo", "N", "N", "N", "N", "N", "N", "Mo", "Mo", "Mo", "Mo", "Mo", "Mo", "Mo", "Mo", "Mo", "Mo", "Mo", "Mo", "N", "N", "N", "N", "N", "N", "Mo", "Mo", "Mo", "Mo", "Mo", "Mo", "Mo", "Mo", "Mo", "Mo", "Mo", "Mo", "N", "N", "N", "N", "N", "N", "Mo", "Mo", "Mo", "Mo", "Mo", "Mo", "Sn", "Sn", "Sn", "Sn", "Sn", "Sn", "Sn", "Sn", "Sn", "Sn", "Sn", "Sn", "Sn", "Sn", "Sn", "Sn", "Sn", "Sn", "Sn", "Sn", "Sn", "Sn", "Sn", "Sn", "Sn", "Sn", "Sn", "Sn", "Sn", "Sn", "Sn", "Sn", "Sn", "Sn", "Sn", "Sn", "Sn", "Sn", "Sn", "Sn", "Sn", "Sn", "Sn", "Sn", "Sn", "Sn", "Sn", "Sn"], "positions_angstrom": [[-4.236, 4.249, 5.77], [-4.236, 8.496, 5.77], [-4.236, 12.744, 5.77], [-8.483, 8.496, 5.77], [0.012, 4.249, 5.77], [0.012, 8.496, 5.77], [-4.248, 6.371, 5.5], [-4.248, 10.618, 5.5], [-4.248, 14.866, 5.5], [-0.001, 2.123, 5.5], [-0.001, 6.371, 5.5], [-0.001, 10.618, 5.5], [-2.124, 6.373, 5.861], [-2.124, 10.621, 5.861], [-6.372, 6.373, 5.861], [-6.372, 10.621, 5.861], [2.124, 6.373, 5.861], [-2.124, 2.125, 5.861], [-2.12, 4.246, 7.546], [-2.12, 8.494, 7.546], [-2.12, 12.741, 7.546], [-6.368, 8.494, 7.546], [-6.368, 12.741, 7.546], [2.127, 8.494, 7.546], [-0.001, 12.742, 7.765], [-4.248, 8.495, 7.765], [-4.248, 12.742, 7.765], [4.247, 8.495, 7.765], [-0.001, 4.247, 7.765], [-0.001, 8.495, 7.765], [-4.254, 6.371, 7.66], [-4.254, 10.619, 7.66], [-4.254, 14.867, 7.66], [-0.006, 2.124, 7.66], [-0.006, 6.371, 7.66], [-0.006, 10.619, 7.66], [-2.124, 6.372, 9.612], [-2.124, 10.619, 9.612], [-6.372, 6.372, 9.612], [-6.372, 10.619, 9.612], [2.124, 6.372, 9.612], [-2.124, 2.124, 9.612], [-2.124, 4.248, 9.722], [-2.124, 8.496, 9.722], [-2.124, 12.743, 9.722], [-6.372, 8.496, 9.722], [2.124, 4.248, 9.722], [2.124, 8.496, 9.722], [-4.248, 4.248, 9.832], [-4.248, 8.496, 9.832], [-4.248, 12.743, 9.832], [0.0, 0.0, 9.832], [-0.0, 4.248, 9.832], [-0.0, 8.496, 9.832], [-4.251, 6.399, 11.492], [-4.248, 10.599, 11.509], [-4.249, 14.862, 11.486], [-0.003, 2.136, 11.502], [0.003, 6.366, 11.48], [0.003, 10.625, 11.502], [-2.131, 6.362, 11.689], [-2.125, 10.614, 11.717], [-6.379, 6.361, 11.705], [-6.379, 10.614, 11.727], [2.121, 6.363, 11.705], [-2.13, 2.112, 11.729], [-2.126, 4.219, 11.77], [-2.154, 8.496, 11.781], [-2.121, 12.735, 11.78], [-6.35, 8.499, 11.776], [2.116, 4.241, 11.78], [2.123, 8.486, 11.78], [-0.019, 12.746, 13.745], [-4.273, 8.5, 13.594], [-4.224, 12.735, 13.734], [4.259, 8.489, 13.729], [-0.017, 4.237, 13.695], [0.002, 8.493, 13.685], [-4.259, 6.362, 13.553], [-4.259, 10.627, 13.587], [-4.265, 14.859, 13.552], [-0.003, 2.113, 13.58], [0.004, 6.362, 13.533], [0.003, 10.621, 13.593], [-2.134, 6.292, 13.799], [-2.121, 10.619, 13.861], [-6.37, 6.355, 13.826], [-6.368, 10.647, 13.897], [2.12, 6.345, 13.85], [-2.128, 2.044, 13.895], [-2.118, 4.252, 15.653], [-2.159, 8.45, 15.549], [-2.148, 12.756, 15.695], [-6.331, 8.514, 15.671], [-6.383, 12.741, 15.572], [2.09, 8.49, 15.59], [-4.255, 4.137, 15.799], [-4.242, 8.467, 15.635], [-4.305, 12.777, 15.806], [-8.545, 8.488, 15.785], [0.019, 4.214, 15.768], [-0.024, 8.386, 15.739], [-4.243, 6.26, 15.608], [-4.154, 10.665, 15.676], [-4.129, 14.894, 15.632], [-0.004, 2.101, 15.673], [-0.126, 6.312, 15.606], [-0.044, 10.489, 15.694], [1.457, 9.457, 18.221], [3.082, 12.02, 18.315], [-1.878, 15.001, 17.821], [4.821, 15.026, 18.361], [-0.799, 18.07, 18.254], [0.891, 20.742, 18.378], [4.705, 9.327, 18.356], [6.166, 12.181, 18.36], [1.81, 15.008, 17.813], [7.761, 14.989, 18.355], [2.45, 18.124, 18.08], [-0.114, 12.272, 18.258], [3.597, 6.794, 21.317], [4.947, 9.675, 21.363], [-0.072, 12.356, 21.344], [6.394, 12.466, 21.337], [1.417, 15.124, 20.909], [2.762, 17.955, 21.19], [1.579, 9.145, 21.27], [2.95, 12.008, 21.309], [-1.916, 14.805, 21.102], [4.416, 14.799, 21.3], [-0.531, 17.564, 21.209], [0.884, 20.404, 21.347], [1.836, 9.696, 24.272], [3.252, 12.527, 24.272], [-1.704, 15.359, 24.272], [4.668, 15.359, 24.272], [-0.288, 18.191, 24.272], [1.128, 21.023, 24.272], [4.668, 8.988, 24.272], [6.084, 11.819, 24.272], [1.128, 14.651, 24.272], [7.5, 14.651, 24.272], [2.544, 17.483, 24.272], [-0.288, 11.819, 24.272], [3.606, 6.864, 27.206], [5.022, 9.696, 27.206], [0.066, 12.527, 27.206], [6.438, 12.527, 27.206], [1.482, 15.359, 27.206], [2.898, 18.191, 27.206], [1.482, 8.988, 27.206], [2.898, 11.819, 27.206], [-2.058, 14.651, 27.206], [4.314, 14.651, 27.206], [-0.642, 17.483, 27.206], [0.774, 20.315, 27.206]]}, "structure_relaxed_by_DFT": {"cell_angstrom": [[4.248, 8.495, 0.0], [-8.495, 8.495, 0.0], [0.0, 0.0, 32.706]], "elements": ["Mo", "Mo", "Mo", "Mo", "Mo", "Mo", "N", "N", "N", "N", "N", "N", "Mo", "Mo", "Mo", "Mo", "Mo", "Mo", "Mo", "Mo", "Mo", "Mo", "Mo", "Mo", "N", "N", "N", "N", "N", "N", "Mo", "Mo", "Mo", "Mo", "Mo", "Mo", "Mo", "Mo", "Mo", "Mo", "Mo", "Mo", "N", "N", "N", "N", "N", "N", "Mo", "Mo", "Mo", "Mo", "Mo", "Mo", "Mo", "Mo", "Mo", "Mo", "Mo", "Mo", "N", "N", "N", "N", "N", "N", "Mo", "Mo", "Mo", "Mo", "Mo", "Mo", "Mo", "Mo", "Mo", "Mo", "Mo", "Mo", "N", "N", "N", "N", "N", "N", "Mo", "Mo", "Mo", "Mo", "Mo", "Mo", "Mo", "Mo", "Mo", "Mo", "Mo", "Mo", "N", "N", "N", "N", "N", "N", "Mo", "Mo", "Mo", "Mo", "Mo", "Mo", "Sn", "Sn", "Sn", "Sn", "Sn", "Sn", "Sn", "Sn", "Sn", "Sn", "Sn", "Sn", "Sn", "Sn", "Sn", "Sn", "Sn", "Sn", "Sn", "Sn", "Sn", "Sn", "Sn", "Sn", "Sn", "Sn", "Sn", "Sn", "Sn", "Sn", "Sn", "Sn", "Sn", "Sn", "Sn", "Sn", "Sn", "Sn", "Sn", "Sn", "Sn", "Sn", "Sn", "Sn", "Sn", "Sn", "Sn", "Sn"], "positions_angstrom": [[-4.236, 4.249, 5.77], [-4.236, 8.496, 5.77], [-4.236, 12.744, 5.77], [-8.483, 8.496, 5.77], [0.012, 4.249, 5.77], [0.012, 8.496, 5.77], [-4.248, 6.371, 5.5], [-4.248, 10.618, 5.5], [-4.248, 14.866, 5.5], [-0.001, 2.123, 5.5], [-0.001, 6.371, 5.5], [-0.001, 10.618, 5.5], [-2.124, 6.373, 5.861], [-2.124, 10.621, 5.861], [-6.372, 6.373, 5.861], [-6.372, 10.621, 5.861], [2.124, 6.373, 5.861], [-2.124, 2.125, 5.861], [-2.12, 4.246, 7.546], [-2.12, 8.494, 7.546], [-2.12, 12.741, 7.546], [-6.368, 8.494, 7.546], [-6.368, 12.741, 7.546], [2.127, 8.494, 7.546], [-0.001, 12.742, 7.765], [-4.248, 8.495, 7.765], [-4.248, 12.742, 7.765], [4.247, 8.495, 7.765], [-0.001, 4.247, 7.765], [-0.001, 8.495, 7.765], [-4.254, 6.371, 7.66], [-4.254, 10.619, 7.66], [-4.254, 14.867, 7.66], [-0.006, 2.124, 7.66], [-0.006, 6.371, 7.66], [-0.006, 10.619, 7.66], [-2.124, 6.372, 9.612], [-2.124, 10.619, 9.612], [-6.372, 6.372, 9.612], [-6.372, 10.619, 9.612], [2.124, 6.372, 9.612], [-2.124, 2.124, 9.612], [-2.124, 4.248, 9.722], [-2.124, 8.496, 9.722], [-2.124, 12.743, 9.722], [-6.372, 8.496, 9.722], [2.124, 4.248, 9.722], [2.124, 8.496, 9.722], [-4.248, 4.248, 9.832], [-4.248, 8.496, 9.832], [-4.248, 12.743, 9.832], [0.0, 0.0, 9.832], [0.0, 4.248, 9.832], [0.0, 8.496, 9.832], [-4.25, 6.386, 11.479], [-4.25, 10.612, 11.503], [-4.252, 14.859, 11.495], [-0.003, 2.123, 11.5], [0.001, 6.372, 11.484], [0.001, 10.621, 11.508], [-2.124, 6.37, 11.706], [-2.123, 10.624, 11.725], [-6.375, 6.372, 11.713], [-6.377, 10.624, 11.736], [2.122, 6.372, 11.719], [-2.126, 2.123, 11.736], [-2.134, 4.234, 11.785], [-2.138, 8.498, 11.789], [-2.123, 12.741, 11.79], [-6.366, 8.502, 11.78], [2.127, 4.241, 11.793], [2.13, 8.501, 11.79], [-0.009, 12.763, 13.7], [-4.261, 8.504, 13.604], [-4.235, 12.737, 13.675], [4.247, 8.489, 13.679], [-0.017, 4.248, 13.674], [0.002, 8.492, 13.668], [-4.256, 6.382, 13.536], [-4.258, 10.62, 13.582], [-4.254, 14.863, 13.559], [-0.001, 2.12, 13.574], [-0.003, 6.37, 13.543], [-0.0, 10.631, 13.598], [-2.134, 6.325, 13.806], [-2.126, 10.619, 13.864], [-6.37, 6.368, 13.82], [-6.374, 10.654, 13.892], [2.116, 6.366, 13.845], [-2.129, 2.075, 13.888], [-2.111, 4.223, 15.633], [-2.141, 8.462, 15.565], [-2.153, 12.756, 15.649], [-6.33, 8.516, 15.676], [-6.379, 12.737, 15.542], [2.11, 8.481, 15.57], [-4.251, 4.176, 15.746], [-4.224, 8.479, 15.622], [-4.3, 12.798, 15.723], [-8.52, 8.507, 15.724], [0.03, 4.251, 15.732], [0.004, 8.418, 15.712], [-4.259, 6.299, 15.599], [-4.2, 10.657, 15.67], [-4.154, 14.912, 15.639], [-0.03, 2.12, 15.665], [-0.122, 6.345, 15.625], [-0.038, 10.526, 15.684], [1.497, 9.339, 18.24], [3.066, 11.959, 18.289], [-1.944, 14.918, 17.734], [4.776, 14.901, 18.435], [-0.757, 17.946, 18.248], [0.984, 20.579, 18.294], [4.799, 9.481, 18.368], [6.364, 12.248, 18.332], [1.84, 14.953, 17.728], [7.692, 15.192, 18.324], [2.562, 18.018, 18.147], [-0.059, 12.163, 18.343], [3.638, 6.853, 21.267], [4.994, 9.716, 21.315], [-0.03, 12.434, 21.321], [6.451, 12.511, 21.262], [1.433, 15.155, 20.738], [2.801, 17.992, 21.169], [1.549, 9.074, 21.231], [2.931, 11.925, 21.268], [-1.942, 14.802, 20.83], [4.355, 14.7, 21.3], [-0.539, 17.524, 21.191], [0.9, 20.426, 21.259], [1.84, 9.715, 24.185], [3.256, 12.547, 24.185], [-1.699, 15.379, 24.185], [4.672, 15.379, 24.185], [-0.283, 18.211, 24.185], [1.133, 21.043, 24.185], [4.672, 9.007, 24.185], [6.088, 11.839, 24.185], [1.133, 14.671, 24.185], [7.504, 14.671, 24.185], [2.548, 17.503, 24.185], [-0.283, 11.839, 24.185], [3.61, 6.884, 27.119], [5.026, 9.715, 27.119], [0.071, 12.547, 27.119], [6.442, 12.547, 27.119], [1.487, 15.379, 27.119], [2.902, 18.211, 27.119], [1.487, 9.007, 27.119], [2.903, 11.839, 27.119], [-2.053, 14.671, 27.119], [4.318, 14.671, 27.119], [-0.637, 17.503, 27.119], [0.779, 20.335, 27.119]]}, "work_of_adhesion_is_capped": "The calculated work to part is larger than the metal's own work of cohesion, so the work of adhesion is the latter. The work to part is the interface's, and a margin of under about 0.1 J/m² doesn't settle which would break first.", "notes_on_the_results": {"warnings": ["The first layer's atoms have moved sideways against one another by 0.5 Å in rms, so that layer has turned or rearranged under the rest of the film, and the results are for that structure. In PET-MAD this placing takes 1.58 J/m² to part, against a median of 1.58 for all 16."]}, "run_times": ["search of a film's placings with PET-MAD (156 atoms): 110 s on 16 vCPUs (AMD EPYC).", "r²SCAN+rVV10 relaxation of a slab, 5 runs (48 to 156 atoms): 151 to 1,541 s each on 16 vCPUs (AMD EPYC, Intel Xeon)."]}